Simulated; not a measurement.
{"step": "CH2CN* → CH2* + CN*", "face": "TaSi₂(10-12)", "about": "Part of a network of reactions for the thermal atomic layer deposition of TaSi2 on itself. The slab was cut from the crystal at rev-vdW-DF2's lattice (a = 4.800, c = 6.586 Å), and is 7.6 Å thick, with its lowest 52% of atoms held and Si outermost. In rev-vdW-DF2 it had the lowest surface energy of 24 endings of 6 low-index faces that aren't polar, each in its smallest cell, at chemical potentials midway between those of the film's equilibria with its two neighbouring solids. In rev-vdW-DF2's tests of this slab with Cl, CO and an adatom, a finer k-mesh than the energies' moved an energy of adsorption by up to 0.009 eV (0.6%), a wider cell (where the site was the same) by 0.01 eV (0.7%), and more held layers by 0.06 eV (3.8%), where the percentages are of those energies' mean size.", "method": "Plane-wave PAW DFT in our DFT code. rev-vdW-DF2 made the structures and vibrations, from starts that learned potentials proposed, and r²SCAN+rVV10, optB88-vdW and RPBE are single points on those structures. optB88-vdW is close kin to rev-vdW-DF2, so their agreement shows little, and RPBE has no dispersion, so it binds large fragments too weakly. A star marks what is adsorbed. Each fragment is alone in its cell on a clean face, where a film that grows is crowded and rough. Energies are electronic, with no zero-point energy unless they say so. The slab is Ta27Si60, with its lowest 45 atoms held, in a cell of 1.53 nm² by 22.5 Å, with a dipole correction. Its k-mesh is 2×2 shifted for structures and 3×3 shifted for energies, which are extrapolated from a Gaussian smearing of 0.2 eV. Each energy had a search for lower electronic states. rev-vdW-DF2's also tested for a magnet, and the other methods have spin only where it found one. Wavenumbers are with the slab held still, so by the reduced mass the stretch of a bond to one of its atoms is too low, by up to about half where that atom is much the lighter. Reactants and products are each at their lowest found, and apart, from runs that aren't among those timed here. Atoms count as bonded within 1.22 times the sum of their covalent radii plus 0.1 Å, and hollows of different stacking aren't told apart.", "search": "The learned potential PET-MAD began 18 scans and 40 guesses with the bonds half made, and refined the lowest, which it also tried at 24 other places. Another learned potential climbed from 32 copies of the lowest tops. DFT tried 1 of the lowest paths, and a lower one may exist. Moves between sites and conformers are taken to be faster than the step. One calculator jumped between all these structures, which is the likely cause of any warning on its trajectory's energy.", "known_errors": ["Against 15 barriers of small molecules on Ru, Rh, Ir and NiAl, derived from measurements (three are those of functionals that match molecular beams, one of them RPBE), the mean absolute error was 0.41 eV (46% of the mean size) in rev-vdW-DF2, 0.50 (55%) in r²SCAN+rVV10, 0.35 (39%) in optB88-vdW and 0.16 (18%) in RPBE. On average rev-vdW-DF2 put the 7 from the gas 0.56 eV (77%) too low, the 5 splittings on the surface 0.29 eV (31%) too low and the 3 recombinations 0.28 eV (22%) too high. In rev-vdW-DF2, 29 differences between them of over 0.2 eV (0.87 on average) were 58% off, and 86% had the right sign. So rev-vdW-DF2 missed our pass mark (0.2 eV and 25%, with differences under 50% off and 85% right in sign). RPBE met it. Trends between faces are barely tested. No measured case had a halogen, a precursor or a large ligand, or was on Mo or a silicide.", "A random 162 steps were searched again on PET-MAD alone, about three times as hard and from another seed. In rev-vdW-DF2 its top was over 0.1 eV lower (about 14% of a typical barrier) in 24, and that much higher in 11. Only 10 of the lower ones were converged saddles that lead to the products, and those were at most 0.5 eV lower.", "As a test of the program alone, VASP made r²SCAN+rVV10 single points on the same structures for 1099 steps of smaller fragments without spin. Its barriers differed from our DFT code's by a mean 0.004 eV (0.6% of their mean size), and by at most 0.03."], "outcome": "The top is a saddle that was converged on DFT's forces, with a negative curvature along its mode. DFT relaxations from its two sides gave the structures before and after it. Those could stop at 0.05 eV/Å, so either may be a shelf and no true minimum.", "top_above_the_reactants_eV": {"rev-vdW-DF2": 0.45, "r²SCAN+rVV10": 0.33, "optB88-vdW": 0.39, "RPBE": 0.54, "range": "0.21 eV, 49% of their mean size (0.12 eV without RPBE)"}, "reaction_energy_eV": {"rev-vdW-DF2": 0.05, "r²SCAN+rVV10": -0.07, "optB88-vdW": -0.06, "RPBE": 0.18, "range": "0.25 eV, of values near zero (0.12 eV without RPBE)", "signs": "differ"}, "rates": {"about": "By transition-state theory, at kT/h over the highest in free energy of the top and the two sides, with no tunnelling, diffusion or count of equivalent paths. Where two fragments meet, a constant is per site, and is to be multiplied by both coverages. The adsorbate's atoms vibrate harmonically on a rigid slab, with imaginary modes and those under 50 cm⁻¹ raised to that, which understates the entropy of what is loosely bound.", "°C": [200, 300, 400], "forward": {"rev-vdW-DF2_zero_point_change_to_the_top_eV": -0.06, "rev-vdW-DF2_prefactor_over_the_top_at_300_°C_per_s": "8.3e+12", "log10_rate_constant_per_s": {"rev-vdW-DF2": [8.7, 9.5, 10.1], "r²SCAN+rVV10": [10.0, 10.5, 10.9], "optB88-vdW": [9.4, 10.0, 10.5], "RPBE": [7.7, 8.7, 9.4], "range": [2.3, 1.8, 1.5], "range_without_RPBE": [1.3, 1.0, 0.8]}}, "backward": {"rev-vdW-DF2_zero_point_change_to_the_top_eV": 0.03, "rev-vdW-DF2_prefactor_over_the_top_at_300_°C_per_s": "4.1e+12", "log10_rate_constant_per_s": {"rev-vdW-DF2": [8.0, 8.8, 9.4], "r²SCAN+rVV10": [8.0, 8.8, 9.3], "optB88-vdW": [7.5, 8.4, 9.0], "RPBE": [8.4, 9.2, 9.7], "range": [0.9, 0.8, 0.7], "range_without_RPBE": [0.5, 0.4, 0.4]}}}, "in_rev-vdW-DF2": {"apart": {"CH2CN*": "C to 1 Ta; C to 1 Si and 1 Ta; N to 1 Si and 1 Ta", "CH2*": "C to 1 Si and 2 Ta; H to 1 Ta", "CN*": "C to 2 Ta; N to 1 Si and 1 Ta"}, "along_the_path": {"before": {"eV_against_the_top_on_the_structures_mesh": -0.12, "parting_C1–C4_Å": 1.57, "bonded": "C to 1 Si and 1 Ta; C to 2 Ta; N to 1 Si and 1 Ta"}, "top": {"eV_against_the_top_on_the_structures_mesh": 0.0, "parting_C1–C4_Å": 1.95, "bonded": "C to 1 Si and 1 Ta; C to 2 Ta; N to 1 Si and 1 Ta"}, "after": {"eV_against_the_top_on_the_structures_mesh": -0.09, "parting_C1–C4_Å": 2.46, "bonded": "C to 1 Si and 1 Ta; C to 2 Ta; N to 1 Si and 1 Ta"}}, "at_the_top": {"bonds_to_the_slab_Å": {"C1–Si(s)": [1.91], "C1–Ta(s)": [2.45], "C4–Ta(s)": [2.01, 2.46], "N5–Si(s)": [1.81], "N5–Ta(s)": [2.38]}, "own_bonds_Å": {"C1–H2": 1.1, "C1–H3": 1.1, "C4–N5": 1.28}, "bader_charge_e": -2.18, "bader_charges_e": {"C1": -0.88, "H2": 0.07, "H3": 0.05, "C4": 0.15, "N5": -1.57}, "work_function_eV": {"clean": 4.94, "with_it": 4.8}, "d_band_centre_of_the_bonded_atoms_when_clean_eV": 0.59, "largest_move_of_a_slab_atom_Å": 1.29, "wavenumbers_cm-1": "173i 251 302 319 379 447 515 633 634 889 947 1314 1438 2973 3052", "structure_Å": "C1 0.00 0.00 0.79; H2 -0.86 0.57 1.17; H3 0.54 -0.49 1.61; C4 -1.32 -1.26 0.09; N5 -2.49 -1.31 0.59; Ta(s) 0.18 -1.35 -1.25; Si(s) 0.96 1.17 -0.36; Ta(s) -2.91 -0.25 -1.50; Si(s) -3.50 -2.68 -0.04"}}, "doubts": ["Some of these results are doubtful; see the notes after them."], "notes_on_the_results": {"doubts": ["CH2* moves an atom of the slab by 0.92 Å, so it doesn't simply lie on the face as that was cut.", "CN* moves an atom of the slab by 1.36 Å, so it doesn't simply lie on the face as that was cut.", "The top moves an atom of the slab by 1.29 Å, so it doesn't simply lie on the face as that was cut."]}, "run_times": ["a search for a fragment's poses with the learned potential PET-MAD (92 atoms): 402 s on 16 vCPUs (AMD EPYC).", "a search for a step's saddles with the learned potential PET-MAD (92 atoms): 711 s on 16 vCPUs (AMD EPYC).", "rev-vdW-DF2 search for a saddle and its ends in our DFT code, with the learned potential PET-MAD choosing the steps (92 atoms): 373 s on 16 vCPUs (AMD EPYC).", "rev-vdW-DF2 relaxation of a slab in our DFT code (87 atoms): 36 s on 16 vCPUs (AMD EPYC).", "rev-vdW-DF2 single point on a slab in our DFT code, with a search for lower electronic states, 3 runs (87 to 92 atoms): 24 to 678 s each on 16 vCPUs (AMD EPYC, Intel Xeon).", "r²SCAN+rVV10 single point on a slab in our DFT code, with a search for lower electronic states, 2 runs (87 to 92 atoms): 109 to 226 s each on 16 vCPUs (AMD EPYC).", "optB88-vdW single point on a slab in our DFT code, with a search for lower electronic states, 2 runs (87 to 92 atoms): 45 to 117 s each on 16 vCPUs (AMD EPYC).", "RPBE single point on a slab in our DFT code, with a search for lower electronic states, 2 runs (87 to 92 atoms): 39 to 73 s each on 16 vCPUs (AMD EPYC).", "searches for saddles and their ends with a learned potential, and not DFT (92 atoms): 18 s on one shared H100.", "rev-vdW-DF2 force constants of an adsorbate by finite differences in our DFT code (92 atoms): 2,509 s on 16 vCPUs (Intel Xeon)."]}